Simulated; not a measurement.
{"formula": "NiHf3S6", "space_group": "R-3", "property": "electric field gradients and quadrupole couplings", "method": {"name": "r²SCAN", "program": "our DFT code", "known_error": "In our tests on 74 crystals, none a known magnet or with a U, 83 quadrupole couplings lay typically 10% from the measured ones, but small ones can be far off, and in four salts with nearly degenerate d orbitals Fe's Mössbauer splittings were mostly 1.6 to 3 times too large."}, "notes": ["The gradients are for atoms at rest. Vzz is the tensor's principal value of largest size. A coupling is the size of eQVzz/h, for the isotope's tabulated quadrupole moment Q (Stone, IAEA, INDC(NDS)-0833, 2021). A site's number counts its element's sites in the structure's order.", "Spin–orbit coupling is left out, which can move the gradients at and beside Hf. In our tests it moved some heavy elements' by next to nothing, and Bi's in Bi₂Se₃ by over half.", "The gradient at Ni is less sure than the known error says. In our repeats of gradients over 0.3 × 10²¹ V/m² that passed our other checks, our DFT code's and VASP's sizes differed by over a quarter at 17 of 48 sites of Ni and 12 of 44 of Ir, against 4% of all others.", "The gradients are those of the magnetic state, whose order, uneven filling of the orbitals or slight distortion can give a site a gradient or an asymmetry that the structure's symmetry forbids. Where it makes a site's atoms differ, the largest is given. An NQR line leaves out the hyperfine field of that order, which would split it.", "The remaining notes are on the crystal's structure and ground state.", "Without a U, r²SCAN can turn an insulating sulfide or selenide with moments into a metal, as r²SCAN did GaV₄S₈ in our tests, though most such metals had no gap in HSE06 either.", "r²SCAN can give a metal moments that are too large, or that the real one lacks, and can choose the wrong order."], "caution": "Some of these results are doubtful; see the notes after them.", "values": {"sites": {"Ni": {"Vzz_1e21_V_per_m2": 1.14, "asymmetry": 0.34, "isotope": "61Ni", "quadrupole_coupling_size_MHz": 4.45, "highest_NQR_line_MHz": 2.27}, "Hf1": {"Vzz_1e21_V_per_m2": -3.76, "asymmetry": 0.06, "isotope": "177Hf", "quadrupole_coupling_size_MHz": 306, "highest_NQR_line_MHz": 65.6}, "Hf2": {"Vzz_1e21_V_per_m2": -5.64, "asymmetry": 0.02, "isotope": "177Hf", "quadrupole_coupling_size_MHz": 460, "highest_NQR_line_MHz": 98.5}, "S": {"Vzz_1e21_V_per_m2": 3.72, "asymmetry": 0.38, "Vzz_axis": "towards a neighbouring Ni", "isotope": "33S", "quadrupole_coupling_size_MHz": 6.25, "highest_NQR_line_MHz": 3.2}}}, "structure": {"cell": {"a": 6.192, "c": 17.407}, "sites": [["Ni", "3a", 0, 0, 0], ["Hf", "3b", 0, 0, 0.5], ["Hf", "6c", 0, 0, 0.1728], ["S", "18f", 0.0046, 0.3268, 0.0809]], "relaxed_in": "r²SCAN", "starting_structure": "a calculated one from the Alexandria database"}, "ground_state": {"method": "r²SCAN", "program": "our DFT code", "energy_above_hull_meV_per_atom": 77, "magnetic_order": "antiferromagnetic"}, "notes_on_the_results": {"notes": ["By Löwdin's projections, S's p orbital along the axis of Vzz holds 1.51 electrons, and the two across it 1.56 each on average. These counts move charge from anions to cations, so they compare only between sites with like neighbours, and to about 0.03 electron. In our tests an imbalance of under 0.2 electron followed the gradient poorly.", "At Ni, Hf1 and Hf2, a coarser mesh of k-points may change the gradient by up to a quarter, or by 0.04 × 10²¹ V/m² where it is small."]}, "run_times": {"this_property": ["Our DFT code, r²SCAN single point with electric field gradients, 2 runs (20 atoms, spin-polarised): 3.9 min (240 k-points) and 10 min (540 k-points) on 16 vCPUs (AMD EPYC).", "Our DFT code, r²SCAN single point (20 atoms, 224 k-points, spin-polarised): 6.2 min on 16 vCPUs (AMD EPYC).", "Together these used 5.5 vCPU-hours."]}}